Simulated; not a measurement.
{"material": "amorphous Ta₉₀Zr₁₀ oxide", "family": "amorphous high-κ oxides", "design": {"base": "Ta", "second": "Zr", "second_percent": 10, "third": null, "third_percent": 0, "fourth": null, "fourth_percent": 0, "nitrogen": 0}, "nominal_atomic_percent": {"O": 71.01, "Ta": 26.09, "Zr": 2.9}, "method": "One cell of this glass, which learned potentials quenched from the melt and DFT then relaxed. One cell's values scatter about the glass's. Springs kept the hot anions from pairing. So fast a quench leaves more disorder than a real glass has, and the composition may really crystallise or unmix. VASP then calculated the cells in r²SCAN+rVV10 at one k-point, without spin. A cell counts as relaxed if no force is over 0.15 eV/Å. A learned potential proposes how the ions follow a strain or a field, and directions in which it slides are pinned. That can leave one cell's modulus a fifth too high. The moduli are Voigt's averages, an upper bound. Neighbours are counted within 1.32 times the cation's usual distance to its three nearest anions, and their means are over the cations. The mean bond length averages each kind of bond's median. The formation energy is from the elements' crystals and molecules, whose runs had their own cutoff and k-meshes, with no correction. The electrons' responses are plain r²SCAN's. The spectrum is of independent electrons on a finer mesh, with the empty bands raised by HSE06's shift. Tauc's line is fitted where α is 30,000 to 200,000 per cm, and no gap is given where it ends well below the cells' lowest transitions. The index is at 633 nm, from ε∞ in a finite field, with that spectrum's dispersion.", "check_against_measurements": {"summary": "Against measurements on dense films and bulk glasses of oxides and oxynitrides, this method's mean error, and its root-mean-square error in a change, were: density 1% low and 5% (45 cases); Young's modulus 18% low and 21% (29 cases); index 1% high and 3% (34 cases); dielectric constant κ 3% low and 37% (76 cases); Tauc gap 13% low and 23% (31 cases, and 1 with no value). Over amorphous materials of all sorts, they were 1% high and 2% for 50 bond lengths, and 1% high and 13% for 53 coordination numbers. No formation energy or thermal conductivity was compared.", "properties": {"density": {"bar": "met", "least_change_taken_as_resolved": "12%"}, "Young's modulus": {"bar": "missed, with an error in a change of 21% (23% among films), against a bar of 11% and 64% for predicting no change", "least_change_taken_as_resolved": "26%"}, "refractive index": {"bar": "missed, with an error in a change of 4.1% among films, against a bar of 3.5% and 19% for predicting no change", "least_change_taken_as_resolved": "7%"}, "dielectric constant κ": {"bar": "missed, with an error in a change of 37% (45% among films), against a bar of 15% and 90% for predicting no change", "least_change_taken_as_resolved": "57%"}, "Tauc gap": {"bar": "missed, with an error in a change of 23%, against a bar of 9% and 39% for predicting no change", "least_change_taken_as_resolved": "26%"}, "mean bond length": {"bar": "missed, with an error in a change of 2.7% among films, against a bar of 2% and 22% for predicting no change", "least_change_taken_as_resolved": "4%"}, "mean coordination number": {"bar": "missed, with an error in a change of 13% (15% among films), against a bar of 10% and 69% for predicting no change", "least_change_taken_as_resolved": "17%"}}}, "atoms_in_the_cell": {"O": 71, "Ta": 26, "Zr": 3}, "density_g_per_cm3": 7.788, "youngs_modulus_gpa": 110.199, "mean_coordination": 5.897, "mean_bond_length_angstrom": 1.993, "formation_energy_ev_per_atom": -3.082, "bulk_modulus_gpa": 88.594, "shear_modulus_gpa": 42.624, "failures": [], "structure_from_the_learned_potential": {"cubic_cell_side_angstrom": 11.055, "positions_angstrom": {"O": [[8.541, 5.782, 0.841], [10.755, 4.356, 10.309], [6.347, 7.149, 1.456], [2.531, 7.272, 4.17], [5.283, 10.757, 1.55], [6.869, 7.239, 10.03], [4.708, 9.264, 4.964], [6.655, 3.983, 1.372], [9.047, 5.911, 5.957], [2.749, 7.093, 10.508], [9.48, 3.329, 1.837], [4.841, 5.65, 0.224], [4.164, 6.073, 2.981], [2.219, 9.996, 3.864], [5.423, 3.956, 7.986], [3.543, 2.509, 6.045], [0.911, 1.965, 5.984], [2.363, 5.712, 1.424], [6.589, 6.227, 7.104], [1.184, 1.448, 3.487], [10.1, 0.713, 1.842], [4.112, 0.986, 3.93], [10.659, 9.199, 2.913], [10.68, 9.805, 10.721], [7.234, 4.471, 9.701], [8.453, 9.122, 1.276], [3.581, 2.235, 8.696], [6.457, 6.799, 4.539], [5.197, 4.558, 5.354], [8.276, 9.106, 7.772], [7.471, 1.317, 1.247], [0.614, 6.53, 8.919], [6.201, 1.537, 7.104], [11.038, 6.417, 0.739], [4.368, 6.519, 8.689], [10.634, 8.093, 6.775], [2.255, 8.352, 1.57], [6.471, 0.189, 4.774], [4.687, 10.984, 9.429], [4.709, 8.558, 11.054], [7.497, 3.475, 6.182], [8.65, 1.894, 3.985], [6.924, 9.507, 3.051], [2.867, 11.032, 6.487], [6.992, 10.267, 10.767], [3.242, 3.695, 3.281], [1.879, 0.503, 10.023], [8.127, 4.585, 3.654], [8.763, 9.3, 5.034], [8.786, 0.567, 6.474], [8.889, 6.632, 8.536], [6.657, 1.839, 9.731], [0.57, 4.162, 2.706], [0.117, 10.443, 5.46], [4.669, 8.564, 2.591], [2.371, 9.054, 8.818], [10.874, 10.608, 8.04], [1.679, 4.66, 5.131], [0.476, 6.58, 3.265], [9.794, 1.415, 10.217], [4.159, 1.913, 0.253], [6.234, 2.597, 3.812], [2.845, 4.663, 7.516], [1.188, 2.25, 0.676], [1.073, 2.573, 8.614], [8.933, 7.014, 3.247], [5.496, 8.739, 8.193], [2.364, 4.227, 10.354], [11.008, 4.535, 7.255], [4.095, 6.903, 6.061], [8.936, 3.075, 8.164]], "Ta": [[4.515, 5.392, 7.163], [7.682, 2.802, 2.41], [0.903, 10.155, 9.437], [7.136, 7.638, 8.26], [3.938, 6.953, 1.181], [0.158, 2.253, 2.18], [4.015, 8.246, 9.306], [6.42, 9.009, 1.195], [6.842, 5.536, 0.191], [7.472, 5.253, 5.258], [10.336, 6.399, 7.487], [4.693, 7.413, 4.359], [9.644, 9.861, 6.625], [1.487, 3.606, 6.668], [1.22, 5.81, 10.589], [4.427, 2.951, 4.44], [1.612, 0.35, 5.094], [5.623, 0.691, 10.845], [7.569, 1.561, 5.466], [5.146, 10.488, 3.614], [2.609, 2.384, 10.306], [7.026, 3.105, 8.373], [2.092, 5.395, 3.352], [10.418, 2.898, 9.281], [8.858, 8.792, 3.217], [1.381, 8.465, 3.126]], "Zr": [[4.3, 0.924, 7.514], [9.955, 5.496, 2.23], [9.083, 10.995, 0.373]]}}, "structure_relaxed_by_dft": {"cubic_cell_side_angstrom": 10.924, "positions_angstrom": {"O": [[8.446, 5.74, 0.753], [10.672, 4.269, 10.142], [6.198, 6.95, 1.516], [2.494, 7.174, 4.197], [5.147, 10.569, 1.649], [6.847, 7.363, 10.005], [4.867, 9.055, 5.037], [6.505, 4.018, 1.372], [9.022, 5.756, 5.877], [2.772, 7.056, 10.305], [9.316, 3.293, 1.679], [4.745, 5.541, 0.128], [4.075, 5.905, 2.983], [2.617, 9.906, 3.762], [5.261, 3.899, 7.84], [3.34, 2.783, 6.015], [0.91, 1.922, 5.883], [2.311, 5.589, 1.374], [6.579, 6.205, 6.977], [1.135, 1.311, 3.375], [9.868, 0.685, 1.71], [3.895, 1.051, 4.101], [10.63, 9.181, 2.819], [10.428, 9.554, 10.436], [7.066, 4.361, 9.545], [8.395, 8.914, 1.19], [3.705, 1.814, 8.625], [6.479, 6.746, 4.434], [5.058, 4.725, 5.294], [8.172, 9.054, 7.63], [7.161, 1.363, 1.159], [0.612, 6.509, 8.813], [6.091, 1.412, 6.947], [10.911, 6.347, 0.676], [4.737, 6.742, 8.631], [10.508, 8.007, 6.728], [2.234, 8.213, 1.565], [6.29, 0.217, 4.56], [4.45, 10.491, 9.709], [4.641, 8.427, 0.176], [7.298, 3.409, 6.067], [8.556, 1.869, 3.853], [6.86, 9.332, 3.012], [3.017, 0.007, 6.473], [6.89, 10.136, 10.682], [3.101, 3.618, 3.253], [1.788, 0.422, 10.023], [8.044, 4.531, 3.564], [8.733, 9.281, 4.915], [8.703, 0.58, 6.312], [8.717, 6.617, 8.415], [6.405, 1.638, 9.49], [0.485, 4.091, 2.723], [0.387, 10.167, 5.328], [4.573, 8.369, 2.69], [2.348, 8.976, 8.608], [10.797, 10.657, 7.846], [1.514, 4.711, 5.128], [0.478, 6.58, 3.171], [9.714, 1.378, 9.965], [4.105, 1.927, 0.36], [6.113, 2.638, 3.775], [2.737, 4.85, 7.545], [1.193, 2.26, 0.655], [1.195, 2.479, 8.468], [8.875, 6.952, 3.24], [5.412, 9.033, 7.985], [2.418, 4.138, 10.142], [10.845, 4.362, 7.35], [3.974, 6.982, 6.13], [8.734, 2.979, 8.033]], "Ta": [[4.452, 5.481, 7.192], [7.566, 2.824, 2.362], [0.85, 10.014, 9.254], [6.956, 7.662, 8.174], [3.905, 6.807, 1.194], [0.108, 2.193, 2.112], [4.004, 8.408, 9.309], [6.379, 8.816, 1.221], [6.738, 5.48, 0.127], [7.394, 5.208, 5.198], [10.194, 6.296, 7.433], [4.663, 7.217, 4.391], [9.616, 9.771, 6.496], [1.566, 3.559, 6.622], [1.26, 5.73, 10.438], [4.314, 3.0, 4.441], [1.782, 0.421, 5.043], [5.543, 0.72, 0.02], [7.417, 1.505, 5.308], [4.807, 10.281, 3.631], [2.611, 2.29, 10.107], [6.84, 2.986, 8.203], [2.012, 5.345, 3.339], [10.336, 2.891, 9.013], [8.811, 8.731, 3.115], [1.439, 8.442, 3.144]], "Zr": [[4.556, 0.303, 7.683], [9.815, 5.453, 2.167], [8.947, 10.809, 0.195]]}}, "run_times": ["melt and quench on the learned potential PET-MAD-S 1.6 (with VASP's single points, to correct its pressure), 6 runs (100 atoms): 4,658 to 7,935 s each on 4 vCPUs (AMD EPYC, Intel Xeon).", "r²SCAN+rVV10 relaxation in VASP, 6 runs (100 atoms): 550 to 1,180 s each on 16 vCPUs (AMD EPYC, Intel Xeon).", "r²SCAN response to a field in VASP, 4 runs (100 atoms): 1,276 to 3,746 s each on 16 vCPUs (AMD EPYC, Intel Xeon).", "r²SCAN+rVV10 force constants in VASP, 4 runs (100 atoms): 489 to 897 s each on 16 vCPUs (AMD EPYC, Intel Xeon).", "r²SCAN+rVV10 elastic constants in VASP, 6 runs (100 atoms): 877 to 1,582 s each on 16 vCPUs (AMD EPYC, Intel Xeon).", "HSE06 levels in VASP, 4 runs (100 atoms): 223 to 385 s each on 16 vCPUs (AMD EPYC, Intel Xeon).", "r²SCAN optical spectrum in VASP, 4 runs (100 atoms): 467 to 1,040 s each on 16 vCPUs (AMD EPYC, Intel Xeon)."]}